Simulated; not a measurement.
{"formula": "K6InF12", "space_group": "R-3", "property": "effective masses", "method": {"name": "r²SCAN without spin–orbit coupling or phonons, as the bare bands' conductivity masses, averaged over each edge's carriers at 300 K", "program": "The DFT code and BoltzTraP2 26.3.1"}, "notes": ["A carrier's mass is the harmonic mean over directions.", "The distance to the next band is the least at one k-point, among the states within 0.1 eV of the edge.", "A density-of-states mass is that of one band with both spins which would hold as many carriers.", "Spin–orbit coupling on its heavy atoms can change the masses markedly.", "The moments are held in their order, which a real crystal may have lost at 300 K. Another order, even of nearly the same energy, can halve or double a heavy mass.", "Coordinates of k are in the reciprocal axes of the conventional cell.", "The remaining notes are on the crystal's structure and ground state.", "Where the moments lie on non-metals, the gap in r²SCAN can be far narrower than a hybrid functional's.", "r²SCAN can choose the wrong magnetic order, or give one to a crystal that really has none."], "caution": "Some of these results are doubtful; see the notes after them.", "structure": {"cell": {"a": 11.059, "c": 10.243}, "sites": [["K", "18f", 0.0576, 0.4818, 0.3231], ["In", "3a", 0, 0, 0], ["F", "18f", 0.0385, 0.1757, 0.8914], ["F", "18f", 0.0697, 0.4928, 0.0546]], "relaxed_in": "r²SCAN", "starting_structure": "a calculated one from the Alexandria database"}, "values": {"electron_mass_mₑ": 14, "electron_masses_by_direction_mₑ": {"in the ab plane": 15, "along c": 13}, "electron_density_of_states_mass_mₑ": 6.0, "effective_density_of_conduction_states_at_300_K_per_cm3": 3.7e+20, "conduction_bottom_at": "zone-boundary point k = (0, 1, 0.5)", "distance_to_the_next_conduction_band_of_its_spin_eV": 0.0, "distance_to_the_conduction_bottom_of_the_other_spin_eV": 4.87, "hole_mass_mₑ": 26, "hole_masses_by_direction_mₑ": {"in the ab plane": 22, "along c": 38}, "hole_density_of_states_mass_mₑ": 23, "effective_density_of_valence_states_at_300_K_per_cm3": 2.7e+21, "valence_top_at": "zone-boundary point k = (0.5, 0.5, 0)", "distance_to_the_next_valence_band_of_its_spin_eV": 0.0, "distance_to_the_valence_top_of_the_other_spin_eV": 0.0}, "ground_state": {"method": "r²SCAN", "program": "dft", "energy_above_hull_meV_per_atom": 36, "magnetic_order": "ferromagnetic", "kind_of_order_is_decided_in_this_method": false}, "notes_on_the_results": {"notes": ["The valence band comes within 0.02 eV of its top at the zone-boundary point k = (0, 1, 0.5) too.", "The gap of these bands, 1.71 eV, is well under HSE06's, 3.48, so their edges may be other states than the real ones, or have other shapes.", "The remaining notes are on the crystal's structure and ground state.", "The magnetic order is undecided, since the lowest states are too close to rank with confidence."], "on_the_method": {"known_error": "We have no test on magnets or on bands as narrow as its electrons' and holes', whose masses depend strongly on the functional, and whose real carriers often hop as small polarons."}}, "run_times": {"this_property": ["r²SCAN single point with band energies, 5 runs (19 atoms, 128 k-points, spin-polarised): from 17 s (bands at 1 k-point) to 1.9 min (bands at 320 k-points) on 16 vCPUs (Intel Xeon), summing to 5.0 min.", "BoltzTraP2, band interpolation and Boltzmann transport (19 atoms, 22 bands, 132 irreducible k-points): 6 s on 4 vCPUs (Intel Xeon).", "Together these used 81 vCPU-minutes."]}}